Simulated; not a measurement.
{"formula": "NiPd4Au2", "space_group": "Cmmm", "property": "relaxed structure and formation energy", "method": {"name": "r²SCAN", "program": "dft", "known_error": "On magnetic metals in our tests, it missed measured formation enthalpies by 0.08 eV per atom and volumes by 2% on average. Its competing phases and elements may have used any of our builds. Put on one zero, their energies agreed within 0.13 meV per atom in nine of ten, but about one magnetic run in fifty ended in another state."}, "notes": ["A learned potential took the relaxation's first steps, and DFT finished it. No distortion of lower symmetry was looked for, except any that an order of spins or orbitals brings, so the crystal may be unstable against one.", "The values with spin–orbit coupling rest on a further run, with no atom moved and the spins started along c. All the others leave it out.", "The hull is built from a list of measured and predicted phases of these elements, in the same method. Most of those were relaxed by a learned potential and then loosely by DFT, which in a few left the potential's cell as it was.", "In our tests the cohesive energies of 22 transition metals missed by 0.4 eV per atom on average, and a compound carries its elements' errors in proportion.", "The states at the Fermi level are averaged over about 0.1 eV.", "A label such as Pd1 counts that element's sites, in the structure's order.", "The formation energy is relative to ferromagnetic fcc Ni, fcc Pd (ferromagnetic in r²SCAN, unlike the real metal; the moments lower that metal by about 10 meV per Pd atom) and fcc Au.", "Our list of phases has no other structure of this formula, so none was compared.", "r²SCAN can give a metal moments that are too large, or that the real one lacks, and can choose the wrong order."], "caution": "Some of these results are doubtful; see the notes after them.", "values": {"formation_energy_eV_per_atom": -0.027, "energy_above_hull_meV_per_atom": 45, "cohesive_energy_eV_per_atom": 4.01, "band_gap_eV": 0.0, "states_at_fermi_level_per_eV_per_atom": 0.6, "unenhanced_sommerfeld_coefficient_mJ_per_K2_per_mol_of_atoms": 1.42, "density_g_per_cm3": 13.62, "volume_Å3_per_atom": 15.3, "magnetic_order": "antiferromagnetic", "kind_of_order_is_decided_in_this_method": false, "net_moment_μB_per_formula_unit": 0.0, "formation_energy_with_spin_orbit_eV_per_atom": -0.029, "band_gap_with_spin_orbit_eV": 0.0, "states_at_fermi_level_with_spin_orbit_per_eV_per_atom": 0.61, "dimensions_of_bonding": 3, "is_polar": false, "nearest_neighbours_Å": {"Ni–Pd": 2.57, "Au–Au": 2.77, "Pd–Pd": 2.77}, "neighbours": {"Ni": "8 Pd at 2.57 Å and 4 Ni (2 at 2.77 and 2 at 2.79 Å) [cuboctahedron]", "Pd1": "8 Pd (2 at 2.77 and 6 at 2.79 Å) and 4 Au at 2.85 Å [cuboctahedron]", "Pd2": "4 Ni at 2.57 Å and 8 Pd (2 at 2.77 and 6 at 2.79 Å) [cuboctahedron]", "Au": "6 Au (2 at 2.77, 2 at 2.79 and 2 at 2.83 Å) and 4 Pd at 2.85 Å"}, "lowest_mixture_of_other_formulas": [{"formula": "PdAu", "space_group": "I4_1/amd", "share_of_atoms": 0.571, "formation_energy_eV_per_atom": -0.111, "structure_is_from": "our own calculations"}, {"formula": "NiPd3", "space_group": "P4/mmm", "share_of_atoms": 0.381, "formation_energy_eV_per_atom": -0.023, "structure_is_by_analogy": true}, {"formula": "Ni", "share_of_atoms": 0.048}], "energy_above_that_mixture_meV_per_atom": 45}, "structure": {"cell": {"a": 2.79, "b": 27.7, "c": 2.772}, "sites": [["Ni", "2a", 0, 0, 0], ["Pd", "4i", 0, 0.131, 0], ["Pd", "4j", 0, 0.4404, 0.5], ["Au", "4j", 0, 0.2944, 0.5]], "relaxed_in": "r²SCAN", "before_relaxation": {"source": "a calculated one from the Alexandria database", "space_group": "Cmmm", "cell": {"a": 2.807, "b": 28.224, "c": 2.796}, "sites": [["Ni", "2a", 0, 0, 0], ["Pd", "4i", 0, 0.1312, 0], ["Pd", "4j", 0, 0.44, 0.5], ["Au", "4j", 0, 0.2943, 0.5]]}}, "notes_on_the_results": {"notes": ["The magnetic order is undecided, since the lowest states are too close to rank with confidence."]}, "run_times": {"relaxation_and_ground_state": ["The learned potential PET-OMat, first guess at the structure, which DFT may not use (7 atoms): 9 s on 4 vCPUs (AMD EPYC).", "r²SCAN single point, 9 runs (7 atoms): from 11 s (112 k-points, spin-polarised) to 27 s (600 k-points, spin-polarised, light settings) on 4 vCPUs (AMD EPYC), summing to 3.0 min.", "r²SCAN single point, 8 runs (spin-polarised): from 14 s (7 atoms, 1,120 k-points, light settings) to 2.0 min (28 atoms, 280 k-points, light settings) on 16 vCPUs (AMD EPYC), summing to 5.5 min.", "r²SCAN relaxation, 3 runs (spin-polarised): from 12 s (7 atoms, 360 k-points, 5 steps) to 36 s (14 atoms, 396 k-points, 4 steps) on 16 vCPUs (AMD EPYC), summing to 74 s.", "r²SCAN single point, 2 runs (14 atoms, spin-polarised, light settings): 24 s (240 k-points) and 35 s (315 k-points) on 16 vCPUs (AMD EPYC).", "r²SCAN single point with band energies (14 atoms, 396 k-points, bands at 225 k-points, spin-polarised): 50 s on 16 vCPUs (AMD EPYC).", "r²SCAN single point with density of states (14 atoms, 126 k-points, 1,008-point k-mesh for the density of states, spin-polarised): 36 s on 16 vCPUs (AMD EPYC).", "r²SCAN+SOC single point with density of states (14 atoms, 126 k-points, 1,008-point k-mesh for the density of states): 2.1 min on 16 vCPUs (AMD EPYC).", "Together these used 3.2 vCPU-hours."]}}